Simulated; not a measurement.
{"formula": "Pr2Co15Al2", "space_group": "R-3m", "property": "magnetic moments under pressure", "method": {"name": "r²SCAN, from cells of slightly less and more volume with the shape and atoms relaxed, at 0 K", "program": "our DFT code", "known_error": "In our tests of r²SCAN on three strongly magnetic metals, the net moment's fall with pressure was within 12% of the measured one in two of them, but three times too small in YFe₂, and in 29 crystals whose d ln m/d ln V was 1 or more, another meta-GGA found no magnetic order in half, and typically differed by a factor of two in the rest; none of those tests used our PAW files with 4f in the core."}, "notes": ["The remaining notes are on the crystal's structure and ground state.", "Pr is calculated as trivalent, with its 4f electrons held in the core, so their moment and levels are left out. Its PAW file is pslibrary's, regenerated with an added f projector that was set by agreement with VASP.", "r²SCAN puts the magnetic metals Cr, Fe and Co too low in energy beside many of their compounds, so one that has been made can seem unstable, most of all where that element is among its competing phases.", "r²SCAN can give a metal moments that are too large, or that the real one lacks, and can choose the wrong order."], "structure": {"cell": {"a": 8.404, "c": 12.39}, "sites": [["Pr", "6c", 0, 0, 0.3533], ["Co", "9d", 0.5, 0, 0.5], ["Co", "18f", 0.2806, 0, 0], ["Co", "18h", 0.1656, 0.8344, 0.1821], ["Al", "6c", 0, 0, 0.1039]], "relaxed_in": "r²SCAN", "starting_structure": "a calculated one from the Materials Project"}, "values": {"log_moment_slope_with_log_volume": 0.74, "hydrostatic_bulk_modulus_GPa": 145}, "ground_state": {"method": "r²SCAN", "program": "our DFT code", "energy_above_hull_meV_per_atom": 61, "magnetic_order_without_4f_moments": "ferromagnetic"}, "notes_on_the_results": {"notes": ["With 2% less and more volume (steps of 0.02 in ln V), and the shape and atoms relaxed, in the same magnetic order, the pressure changes by +3.04 and −2.75 GPa, which is a bulk modulus of 145 GPa. Each 1% of volume changes a by 0.32% and c by 0.35%.", "The integral of the spin density's size, which is 1.61 μB per atom, changes by −1.50% when squeezed and by +1.46% when stretched, so d ln m/d ln V is 0.74. The net moment changes by −0.328 and +0.334 μB per formula unit."]}, "run_times": {"this_property": ["Our DFT code, r²SCAN relaxation in a fixed cell, 7 runs (19 atoms, 400 k-points, spin-polarised): from 44 s (3 steps) to 1.9 min (4 steps) on 16 vCPUs, summing to 10 min."]}}